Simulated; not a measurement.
{"formula": "K2MnBr4", "space_group": "P2_1/m", "property": "altermagnetism and spin splitting", "method": {"name": "r²SCAN+U+rVV10 (U = 1.7 eV on Mn)", "program": "dft", "known_error": "Its classing of a given order agreed with a second analysis for all 137 antiferromagnets in our tests, so it is as sure as the calculated order and structure."}, "notes": ["These values belong to the calculated collinear order, which may well not be the real one, and another order would have others.", "In the calculated order, spins are opposed in half of the Mn–Mn pairs at 5.76 Å and in half at 6.55 Å. The real crystal's pattern can be another.", "The remaining notes are on the crystal's structure and ground state.", "In our tests on five chlorides and bromides, the gap in r²SCAN with a U was up to 1.5 eV too narrow.", "r²SCAN+U+rVV10 can choose the wrong magnetic order, or give one to a crystal that really has none."], "values": {"is_altermagnet": false, "largest_spin_moment_within_a_sphere_μB": 4.39}, "structure": {"cell": {"a": 7.398, "b": 7.396, "c": 8.925, "beta": 108.2}, "sites": [["K", "2e", 0.2182, 0.25, 0.0554], ["K", "2e", 0.2577, 0.25, 0.5639], ["Mn", "2e", 0.7687, 0.25, 0.1978], ["Br", "2e", 0.5761, 0.25, 0.3819], ["Br", "2e", 0.5804, 0.25, 0.9115], ["Br", "4f", -0.0025, 0.4937, 0.7415]], "relaxed_in": "r²SCAN+U+rVV10 (U = 1.7 eV on Mn)", "starting_structure": "a calculated one, made by putting other elements into a structure from the Materials Project or the Crystallography Open Database and relaxing it with the learned potential PET-OMat"}, "ground_state": {"method": "r²SCAN+U+rVV10", "program": "dft", "energy_above_hull_meV_per_atom": 34, "magnetic_order": "antiferromagnetic"}, "notes_on_the_results": {"notes": ["It isn't an altermagnet, since a translation takes one spin's atoms to the other's, which makes the two spins' bands the same at every k-point. None of the orders that were searched is one."]}}